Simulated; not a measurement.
{"step": "TiI4* + Si* → TiI3* + SiI*", "face": "C54-TiSi₂(131)", "about": "Part of a network of reactions for the thermal atomic layer deposition of TiSi2 on itself. The slab was cut from the crystal at rev-vdW-DF2's lattice (a = 4.805, b = 8.267, c = 8.541 Å), and is 7.5 Å thick, with its lowest 50% of atoms held and Si and Ti outermost. In rev-vdW-DF2 its surface energy is 10% above that of the lowest face that was tried, (111), at chemical potentials midway between those of the film's equilibria with its two neighbouring solids. In rev-vdW-DF2's tests of this slab with Cl, CO and an adatom, a finer k-mesh than the energies' moved an energy of adsorption by up to 0.01 eV (0.8%), a wider cell (where the site was the same) by 0.008 eV (0.5%), and more held layers by 0.01 eV (0.7%), where the percentages are of those energies' mean size. By rev-vdW-DF2's static energies this ending would take up more Si even at the film's Si-poor limit, so a lone fragment here binds to a face that would probably be partly covered. The film is taken to be this form of the crystal, though it may grow in another, or be amorphous.", "method": "Plane-wave PAW DFT in our DFT code. rev-vdW-DF2 made the structures and vibrations, from starts that learned potentials proposed, and r²SCAN+rVV10, optB88-vdW and RPBE are single points on those structures. optB88-vdW is close kin to rev-vdW-DF2, so their agreement shows little, and RPBE has no dispersion, so it binds large fragments too weakly. A star marks what is adsorbed. Each fragment is alone in its cell on a clean face, where a film that grows is crowded and rough. Energies are electronic, with no zero-point energy unless they say so. The slab is Ti40Si80, with its lowest 60 atoms held, in a cell of 1.84 nm² by 25 Å, with a dipole correction. Its k-mesh is 2×2 shifted for structures and 3×3 for energies, which are extrapolated from a Gaussian smearing of 0.2 eV. Each energy had a search for lower electronic states. rev-vdW-DF2's also tested for a magnet, and the other methods have spin only where it found one. Wavenumbers are with the slab held still, so by the reduced mass the stretch of a bond to one of its atoms is too low, by up to about half where that atom is much the lighter. Reactants and products are each at their lowest found, and apart, from runs that aren't among those timed here. For a metal complex that any cycle doses, a whole silane, H2, O2, O3 and N2O, that is only among the forms in which it lands from the gas. Atoms count as bonded within 1.22 times the sum of their covalent radii plus 0.1 Å, and hollows of different stacking aren't told apart.", "search": "The learned potential PET-MAD began 18 scans and 40 guesses with the bonds half made, and refined the lowest, which it also tried at 24 other places. Another learned potential climbed from 32 copies of the lowest tops. DFT tried 2 of the lowest paths, and a lower one may exist. Moves between sites and conformers are taken to be faster than the step. One calculator jumped between all these structures, which is the likely cause of any warning on its trajectory's energy.", "known_errors": ["Against 15 barriers of small molecules on Ru, Rh, Ir and NiAl, derived from measurements (three are those of functionals that match molecular beams, one of them RPBE), the mean absolute error was 0.41 eV (46% of the mean size) in rev-vdW-DF2, 0.50 (55%) in r²SCAN+rVV10, 0.35 (39%) in optB88-vdW and 0.16 (18%) in RPBE. On average rev-vdW-DF2 put the 7 from the gas 0.56 eV (77%) too low, the 5 splittings on the surface 0.29 eV (31%) too low and the 3 recombinations 0.28 eV (22%) too high. In rev-vdW-DF2, 29 differences between them of over 0.2 eV (0.87 on average) were 58% off, and 86% had the right sign. So rev-vdW-DF2 missed our pass mark (0.2 eV and 25%, with differences under 50% off and 85% right in sign). RPBE met it. Trends between faces are barely tested. No measured case had a halogen, a precursor or a large ligand, or was on Mo or a silicide.", "In all 26 whole reactions that were checked against tabulated enthalpies (of metal halides, carbonyls and RuO₄), all four methods put the way from the gaseous precursor to the film too far uphill, by a mean 1.6 to 1.9 eV a molecule (47% to 57% of the mean size). Their spread doesn't show this error, and how it's shared among the steps is unknown.", "A random 162 steps were searched again on PET-MAD alone, about three times as hard and from another seed. In rev-vdW-DF2 its top was over 0.1 eV lower (about 14% of a typical barrier) in 24, and that much higher in 11. Only 10 of the lower ones were converged saddles that lead to the products, and those were at most 0.5 eV lower.", "As a test of the program alone, VASP made r²SCAN+rVV10 single points on the same structures for 1099 steps of smaller fragments without spin. Its barriers differed from our DFT code's by a mean 0.004 eV (0.6% of their mean size), and by at most 0.03."], "outcome": "The top is a saddle that was converged on DFT's forces, with a negative curvature along its mode. DFT relaxations from its two sides gave the structures before and after it. Those could stop at 0.05 eV/Å, so either may be a shelf and no true minimum.", "top_above_the_reactants_eV": {"r²SCAN+rVV10": 1.6, "optB88-vdW": 1.48, "RPBE": 1.34}, "reaction_energy_eV": {"rev-vdW-DF2": -0.07, "r²SCAN+rVV10": -0.09, "optB88-vdW": -0.11, "RPBE": -0.33, "range": "0.26 eV, 173% of their mean size (0.04 eV without RPBE)", "signs": "agree"}, "rates": {"about": "By transition-state theory, at kT/h over the highest in free energy of the top and the two sides, with no tunnelling, diffusion or count of equivalent paths. Where two fragments meet, a constant is per site, and is to be multiplied by both coverages. The adsorbate's atoms vibrate harmonically on a rigid slab, with imaginary modes and those under 50 cm⁻¹ raised to that, which understates the entropy of what is loosely bound.", "°C": [200, 300, 400], "forward": {"rev-vdW-DF2_zero_point_change_to_the_top_eV": 0.0, "rev-vdW-DF2_prefactor_over_the_top_at_300_°C_per_s": "2.4e+12", "log10_rate_constant_per_s": {"rev-vdW-DF2": [-3.6, -0.8, 1.2], "r²SCAN+rVV10": [-4.7, -1.7, 0.4], "optB88-vdW": [-3.4, -0.7, 1.3], "RPBE": [-1.9, 0.6, 2.4], "range": [2.8, 2.3, 2.0], "range_without_RPBE": [1.3, 1.0, 0.9]}}, "backward": {"rev-vdW-DF2_zero_point_change_to_the_top_eV": 0.0, "rev-vdW-DF2_prefactor_over_the_top_at_300_°C_per_s": "1.4e+12", "log10_rate_constant_per_s": {"rev-vdW-DF2": [-4.5, -1.6, 0.4], "r²SCAN+rVV10": [-5.9, -2.7, -0.5], "optB88-vdW": [-4.8, -1.8, 0.3], "RPBE": [-5.6, -2.5, -0.3], "range": [1.4, 1.1, 0.9], "range_without_RPBE": [1.4, 1.1, 0.9]}}}, "in_rev-vdW-DF2": {"apart": {"TiI4*": "Ti to 2 Si and 2 Ti; I to 1 Si and 1 Ti; I to 1 Ti (×3)", "Si*": "Si to 3 Si and 2 Ti", "TiI3*": "Ti to 2 Si and 3 Ti; I to 1 Si and 1 Ti; I to 1 Ti (×2)", "SiI*": "Si to 3 Si and 2 Ti; I to 1 Ti"}, "along_the_path": {"before": {"eV_against_the_top_on_the_structures_mesh": -1.29, "parting_Ti1–I5_Å": 2.76, "forming_I5–Si6_Å": 3.65, "bonded": "Ti to 2 Si and 2 Ti; I to 1 Ti (×3); I to 1 Si and 1 Ti; Si to 3 Si and 2 Ti"}, "top": {"eV_against_the_top_on_the_structures_mesh": 0.0, "parting_Ti1–I5_Å": 5.41, "forming_I5–Si6_Å": 2.54, "bonded": "Ti to 2 Si and 2 Ti; I to 2 Ti (×2); I to 1 Ti; Si to 3 Si and 2 Ti"}, "after": {"eV_against_the_top_on_the_structures_mesh": -0.75, "parting_Ti1–I5_Å": 7.29, "forming_I5–Si6_Å": 2.88, "bonded": "Ti to 2 Si and 2 Ti; I to 2 Ti (×2); I to 1 Ti (×2); Si to 3 Si and 2 Ti"}}, "at_the_top": {"bonds_to_the_slab_Å": {"Ti1–Si(s)": [2.45, 2.5], "Ti1–Ti(s)": [2.79, 3.23], "I2–Ti(s)": [3.08, 3.11], "I3–Ti(s)": [3.01], "I4–Ti(s)": [2.94, 2.95], "Si6–Si(s)": [2.36, 2.4, 2.63], "Si6–Ti(s)": [2.68, 2.97]}, "own_bonds_Å": {"Ti1–I2": 2.67, "Ti1–I3": 2.72, "Ti1–I4": 2.85, "I5–Si6": 2.54}, "bader_charge_e": -0.82, "bader_charges_e": {"Ti1": 1.18, "I2": -0.53, "I3": -0.5, "I4": -0.53, "I5": -0.42, "Si6": -0.02}, "work_function_eV": {"clean": 4.37, "with_it": 4.51}, "d_band_centre_of_the_bonded_atoms_when_clean_eV": 1.07, "largest_move_of_a_slab_atom_Å": 0.46, "wavenumbers_cm-1": "21i 27 44 53 55 61 68 76 80 86 99 114 156 202 249 262 267 368", "structure_Å": "Ti1 0.00 0.00 1.62; I2 0.92 2.38 2.40; I3 -2.54 -0.17 2.59; I4 -0.03 -2.79 2.20; I5 -2.13 4.72 3.20; Si6 -1.37 6.03 1.16; Si(s) -0.80 0.75 -0.63; Ti(s) 1.78 1.66 -0.50; Ti(s) -1.70 -1.60 0.09; Si(s) 1.61 -0.81 -0.05; Ti(s) -0.86 3.32 0.07; Ti(s) 1.04 -3.22 -0.51; Si(s) 0.11 5.60 -0.68; Si(s) -2.88 4.77 -0.58; Si(s) -2.89 7.34 -0.08; Ti(s) -0.13 8.10 -0.01"}}, "notes": ["Whatever has over nine atoms other than H, or touched its own image, is in a wider cell than the rest. Each energy is taken against its own cell's clean slab."], "run_times": ["a search for a fragment's poses with the learned potential PET-MAD (125 atoms): 1,738 s on 16 vCPUs (AMD EPYC).", "a search for a step's saddles with the learned potential PET-MAD (126 atoms): 1,348 s on 16 vCPUs (Intel Xeon).", "rev-vdW-DF2 search for a saddle and its ends in our DFT code, with the learned potential PET-MAD choosing the steps, 2 runs (126 atoms): 910 to 2,590 s each on 16 vCPUs (AMD EPYC, Intel Xeon).", "rev-vdW-DF2 relaxation of a slab in our DFT code (120 atoms): 102 s on 16 vCPUs (AMD EPYC).", "rev-vdW-DF2 single point on a slab in our DFT code, with a search for lower electronic states, 3 runs (120 to 126 atoms): 82 to 1,504 s each on 16 vCPUs (AMD EPYC, Intel Xeon).", "r²SCAN+rVV10 single point on a slab in our DFT code, with a search for lower electronic states, 2 runs (120 to 126 atoms): 370 to 515 s each on 16 vCPUs (AMD EPYC, Intel Xeon).", "optB88-vdW single point on a slab in our DFT code, with a search for lower electronic states, 2 runs (120 to 126 atoms): 99 to 191 s each on 16 vCPUs (Intel Xeon).", "RPBE single point on a slab in our DFT code, with a search for lower electronic states, 2 runs (120 to 126 atoms): 67 to 107 s each on 16 vCPUs (AMD EPYC).", "searches for saddles and their ends with a learned potential, and not DFT (126 atoms): 19 s on one shared H100.", "rev-vdW-DF2 force constants of an adsorbate by finite differences in our DFT code (126 atoms): 2,690 s on 16 vCPUs (Intel Xeon)."]}